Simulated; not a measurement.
{"formula": "CsTlBr4", "space_group": "P2_12_12_1", "property": "lattice thermal conductivity", "of": {"temperature_K": 300}, "method": {"name": "the phonons' Boltzmann equation with three-phonon, four-phonon and isotope scattering, and wave-like tunnelling between branches, on forces from r²SCAN+rVV10", "program": "The DFT code, phono3py 4.13 and FourPhonon 1.3, with our own scripts for the force constants", "known_error": "In our tests near 300 K, some in PBEsol, crystals that were too anharmonic for this method or had imaginary modes came out at 0.3 to 4 times the measured value."}, "notes": ["The crystal is taken as perfectly ordered, and any mixing of its elements on one kind of site, as in a solid solution, would usually lower the conductivity, and greatly if their masses differ widely.", "An element's sites are numbered in the order in which the structure lists them.", "Wavevectors q are in the reciprocal axes of the conventional cell.", "The vibrations are calculated without spin–orbit coupling, which can shift them with such heavy atoms.", "The remaining notes are on the crystal's structure and ground state.", "The gap of a halide in r²SCAN+rVV10 is typically 25 to 35% too narrow, by our tests."], "caution": "Some of these results are doubtful; see the notes after them.", "structure": {"cell": {"a": 6.71, "b": 7.519, "c": 17.479}, "sites": [["Cs", "4a", 0.0909, 0.0413, 0.3674], ["Tl", "4a", 0.0826, 0.033, 0.6308], ["Br", "4a", 0.042, 0.0371, 0.1575], ["Br", "4a", 0.0815, 0.3022, 0.9574], ["Br", "4a", 0.0808, 0.6046, 0.7382], ["Br", "4a", 0.0891, 0.3263, 0.5507]], "relaxed_in": "r²SCAN+rVV10", "starting_structure": "a calculated one from the Materials Project"}, "values": {"conductivity_W_per_m_K": null}, "ground_state": {"method": "r²SCAN+rVV10", "program": "dft", "energy_above_hull_meV_per_atom": 4, "magnetic_order": "none"}, "notes_on_the_results": {"notes": ["The conductivity isn't settled, since at 300 K the calculated widths of its phonons are on average 8.7% of their frequencies, and we trust this perturbation theory only up to 8%. Without four-phonon scattering, whose calculated rates are unsure once they are so high, the mean width would be 5.6%. The fitted force constants give no imaginary phonon.", "The solution itself came to 0.19 W/(m K), as a mean over directions. That and the figures below may be far off, and count as no values. In our tests, crystals that were too anharmonic mostly came out at 0.4 to 0.9 times their measured conductivities, but CuI at 4 times. The force constants were fitted to the forces in 70 randomly displaced supercells, with Born charges found by perturbation theory with r²SCAN.", "By direction, the solution came to 0.18 W/(m K) along a, 0.20 along b and 0.19 along c.", "The heat capacity is 1.11 MJ/(m³ K). In displacements as large as classical thermal motion's, the cubic forces are 27% of the harmonic ones. The strongest bonds set that figure, which says little of a loosely held atom. Over all the modes, most of which carry little heat, the phonons' widths are on average 8.7% of their frequencies, and would be 5.6% without four-phonon scattering. Four-phonon collisions make 21% of the scattering of those that carry the heat.", "Half of the heat is carried by phonons below 15 cm⁻¹, and nine tenths below 44, in a spectrum that reaches 209 and whose widest gap runs from 93 to 171. Half is carried by free paths of over 4.7 nm, in modes that hold 0.76% of the heat capacity. Half is carried by phonons that are faster than 0.94 km/s, and half by those that live longer than 4.4 ps. These medians follow whichever modes still carry the heat, so more scattering can raise them.", "By frequency, in steps of 10 cm⁻¹ from zero, the shares of the heat are 26, 43, 16, 4, 3, 2 and 1%, with 5% above 70. By branch, counted from the lowest at each wavevector, the first 6 carry 21, 22, 13, 7, 14 and 2%, and the other 66 together 21%.", "These are the 8 modes with the largest shares of the heat on this mesh of 243 wavevectors, each with its number of equivalent wavevectors, its frequency, speed and lifetime, and their joint share: branch 3 at q = (0, 1/9, 0), ×2, 10 cm⁻¹, 2.0 km/s, 16 ps, 4.1%; branch 5 at q = (0, 0, 1/3), ×2, 13 cm⁻¹, 1.9 km/s, 8.9 ps, 3.3%; branch 2 at q = (0, 1/9, 1/3), ×4, 10 cm⁻¹, 1.2 km/s, 13 ps, 2.9%; branch 5 at q = (0, 1/9, 1/3), ×4, 15 cm⁻¹, 1.7 km/s, 6.7 ps, 2.9%; branch 5 at q = (1/9, 1/9, 1/3), ×8, 18 cm⁻¹, 1.5 km/s, 4.4 ps, 2.6%; branch 3 at q = (1/9, 0, 0), ×2, 10 cm⁻¹, 1.8 km/s, 10 ps, 2.5%; branch 2 at q = (1/9, 1/9, 1/3), ×8, 11 cm⁻¹, 1.1 km/s, 7.8 ps, 2.4%; branch 2 at q = (0, 1/9, 0), ×2, 5 cm⁻¹, 1.0 km/s, 33 ps, 2.2%. The modes nearest Γ also stand for the longer waves that the mesh misses, so their shares, and those of the lowest frequencies, depend on the mesh. The four-phonon rates are sampled at random, so the lifetime and share of a mode that is scattered mostly that way can be far off.", "It would be 17% higher without four-phonon scattering, the same with one isotope of each element, and the same by relaxation times, which treat every collision as resisting the flow. Tunnelling between modes gives 53% of it, or 0.10 W/(m K), which is left out of the shares of the heat above. Our own correction for the longest sound waves, which phono3py's mesh samples poorly, gives 7% of the conductivity. In grains of 100 nm, whose walls scatter every phonon, it is 0.18 W/(m K), or 95% as much. That includes 0.10 W/(m K) of tunnelling, which was calculated again with the walls' scattering added to the modes' widths. Of the heat in those grains, tunnelling aside, half is carried below 16 cm⁻¹ and nine tenths below 46, and the lowest three branches carry 54%. With tunnelling, the conductivity within such a grain is 0.18 W/(m K) along a, 0.19 along b and 0.18 along c. Tunnelling isn't calculated again for the mean values without four-phonon scattering and with one isotope of each element, but is held at 0.10 W/(m K).", "By the fitted force constants, the lowest optical mode at Γ is 15 cm⁻¹, moving the atoms mostly along b, with 39% of its kinetic energy on Br (14% on Br4 and 13% on Br2), 39% on Tl and 22% on Cs; and the lowest mode of the waves that double the cell, at q = (0, 0, 1/2), is 9 cm⁻¹, with 47% of its kinetic energy on Br (14% on Br1 and 12% on Br4), 33% on Tl and 20% on Cs. Under 40 cm⁻¹ the fit can be off by tens of cm⁻¹, and can hide a weak instability. A mode can be low because its atoms are heavy, so these shares needn't show which atom is held most loosely.", "At 300 K its phonons are strongly damped. Heat then also shifts their frequencies, which is left out, and can change the value by a third or more.", "A separate calculation of its harmonic spectrum, by frozen waves, found no imaginary mode at its own wavevectors."]}, "run_times": {"this_property": ["Drawing of randomly displaced supercells: 2 s on 4 vCPUs (AMD EPYC).", "r²SCAN+rVV10 single point, 74 runs: from 9 s (72 atoms, 2 k-points) to 48 s (120 atoms, 3 k-points) on 16 vCPUs (AMD EPYC), summing to 23 min.", "r²SCAN DFPT permittivity and Born charges with their ground state (24 atoms, 18 k-points, further k-points of its own for the field's response): 30 s on 16 vCPUs (AMD EPYC).", "phono3py and FourPhonon, phonon Boltzmann transport with three-phonon scattering and randomly sampled four-phonon processes, after a fit of force constants to given forces (24 atoms, 243 three-phonon q-points): 8.7 min on 16 vCPUs (AMD EPYC).", "Together these used 8.6 vCPU-hours."]}}